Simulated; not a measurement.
{"formula": "LaSn2Bi2", "space_group": "Cmcm", "property": "relaxed structure and formation energy", "method": {"name": "r²SCAN+rVV10", "program": "dft"}, "notes": ["The values with spin–orbit coupling rest on a further run, with no atom moved. All the others leave it out.", "The hull is built from a list of measured and predicted phases of these elements, in the same method. Most of those were relaxed by a learned potential and then loosely by DFT, which in a few left the potential's cell as it was.", "Without spin–orbit coupling, which lowers free atoms of Tl, Pb, Bi and Po, the cohesive energy is too high.", "The states at the Fermi level are averaged over about 0.1 eV.", "A label such as Sn1 counts that element's sites, in the structure's order.", "The formation energy is relative to double hcp La, grey Sn and rhombohedral Bi.", "Our list of phases has no other structure of this formula, so none was compared."], "structure": {"cell": {"a": 4.444, "b": 27.049, "c": 4.911}, "sites": [["La", "4c", 0, 0.1502, 0.25], ["Sn", "4c", 0, 0.5408, 0.25], ["Sn", "4c", 0, 0.9486, 0.25], ["Bi", "4c", 0, 0.3605, 0.25], ["Bi", "4c", 0, 0.7513, 0.25]], "relaxed_in": "r²SCAN+rVV10", "before_relaxation": {"source": "a calculated one from the Alexandria database", "space_group": "Cmcm", "cell": {"a": 4.621, "b": 27.164, "c": 4.819}, "sites": [["La", "4c", 0, 0.1505, 0.25], ["Sn", "4c", 0, 0.544, 0.25], ["Sn", "4c", 0, 0.9507, 0.25], ["Bi", "4c", 0, 0.3599, 0.25], ["Bi", "4c", 0, 0.751, 0.25]]}}, "values": {"formation_energy_eV_per_atom": -0.442, "energy_above_hull_meV_per_atom": 90, "cohesive_energy_eV_per_atom": 3.69, "band_gap_eV": 0.0, "states_at_fermi_level_per_eV_per_atom": 0.56, "unenhanced_sommerfeld_coefficient_mJ_per_K2_per_mol_of_atoms": 1.32, "density_g_per_cm3": 8.94, "volume_Å3_per_atom": 29.52, "magnetic_order": "none", "formation_energy_with_spin_orbit_eV_per_atom": -0.448, "band_gap_with_spin_orbit_eV": 0.0, "states_at_fermi_level_with_spin_orbit_per_eV_per_atom": 0.56, "dimensions_of_bonding": 3, "is_polar": false, "nearest_neighbours_Å": {"Sn–Bi": 3.26, "Sn–Sn": 3.3, "Bi–Bi": 3.31, "La–Bi": 3.32}, "neighbours": {"La": "8 Bi (4 at 3.32, 2 at 3.52 and 2 at 3.62 Å) and 4 Sn (2 at 3.63 and 2 at 3.70 Å) [cuboctahedron]", "Sn1": "8 Sn (2 at 3.30, 4 at 3.32 and 2 at 3.34 Å), 2 Bi at 3.63 Å and 2 La at 3.70 Å", "Sn2": "2 Bi at 3.26 Å, 6 Sn (4 at 3.32 and 2 at 3.34 Å) and 2 La at 3.63 Å", "Bi1": "4 Sn (2 at 3.26 and 2 at 3.63 Å), 4 La at 3.32 Å and 2 Bi at 3.70 Å", "Bi2": "6 Bi (4 at 3.31 and 2 at 3.70 Å) and 4 La (2 at 3.52 and 2 at 3.62 Å)"}, "lowest_mixture_of_other_formulas": [{"formula": "LaBi2", "space_group": "C2/m", "share_of_atoms": 0.6, "formation_energy_eV_per_atom": -0.887, "structure_is_from": "our own calculations"}, {"formula": "Sn", "share_of_atoms": 0.4}], "energy_above_that_mixture_meV_per_atom": 90}, "notes_on_the_results": {"notes": ["DFT reaches this structure both by itself and after a learned potential has taken the relaxation's first steps. No distortion of lower symmetry was looked for, except any that an order of spins or orbitals brings, so the crystal may be unstable against one.", "No lower state came from starting with parallel or opposed spins."], "on_the_method": {"known_error": "On compounds with a large volume per atom in our tests, it missed measured formation enthalpies by 0.06 eV per atom and volumes by 1.7% on average. Its competing phases and elements may have used any of our builds. Put on one zero, their energies agreed within 0.13 meV per atom in nine of ten, but about one magnetic run in fifty ended in another state."}}, "run_times": {"relaxation_and_ground_state": ["The learned potential PET-MAD, first guess at the structure, which DFT may not use (10 atoms): 14 s on 4 vCPUs (AMD EPYC).", "r²SCAN+rVV10 single point, 4 runs (10 atoms): from 14 s (120 k-points, light settings) to 23 s (30 k-points, spin-polarised) on 4 vCPUs (AMD EPYC), summing to 69 s.", "r²SCAN+rVV10 single point, 7 runs (spin-polarised, light settings): from 9 s (10 atoms, 120 k-points) to 19 s (20 atoms, 70 k-points) on 16 vCPUs (AMD EPYC), summing to 85 s.", "r²SCAN+rVV10 relaxation, 5 runs (10 atoms): from 8 s (60 k-points, 3 steps) to 31 s (120 k-points, 11 steps) on 16 vCPUs (AMD EPYC), summing to 1.8 min.", "r²SCAN+rVV10 single point with band energies (10 atoms, 160 k-points, bands at 166 k-points): 13 s on 16 vCPUs (AMD EPYC).", "r²SCAN+rVV10 single point with density of states (10 atoms, 100 k-points, 800-point k-mesh for the density of states): 16 s on 16 vCPUs (AMD EPYC).", "r²SCAN+rVV10+SOC single point with density of states (10 atoms, 100 k-points, 800-point k-mesh for the density of states): 37 s on 16 vCPUs (AMD EPYC).", "Together these used 75 vCPU-minutes."]}}